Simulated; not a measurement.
{"formula": "FeNi4Zn", "space_group": "C2/m", "property": "orbital make-up of the electronic states", "method": {"name": "r²SCAN, with Löwdin's projections of the states", "program": "our DFT code", "known_error": "In our tests on 61 crystals, our DFT code and VASP agreed within 0.05 eV on a centre and 1 point on a share nine times in ten, but another choice of orbitals often changes a share by 10 to 60% of itself, and typically moves a centre by 0.1 eV, or by 0.3 for an early metal's d and 0.7 for a metal's p."}, "notes": ["Our DFT code projects the states on free atoms' orbitals, made orthogonal by Löwdin's method, and our own script averages over energy, so counts and shares are approximate.", "A shell's centre is the mean energy of the middle 80% of its filled states, over all its element's atoms, and its marks are the means around their 10% and 90% points. Its count includes its share of the bonds, so a formally empty shell has one too.", "In our tests against measurement (in arXiv:1505.05245 and arXiv:2007.11150), r²SCAN put the d states of Zn and Cd 1.6 to 3.2 eV too high.", "Energies are from the Fermi level, and states are counted down to −12 eV, or −17 for Zn 3d. A shell may have gaps between its marks, so its centre is a mean and needn't be a level. Weight in a distant band can pull a mark far out, and the centre too.", "Densities of states are of both spins, and are converged to about 5%, except beside narrow peaks and in dips. Those at the Fermi level are averaged over about 0.1 eV, so beside a steep edge they take in its tail.", "The rest of the states lies in shells that aren't named, such as most elements' outer s, or in no orbital, as between the atoms. Most metals' empty p shells aren't projected on, so their neighbours' counts and shares take in part of that weight.", "The remaining notes are on the crystal's structure and ground state.", "r²SCAN puts the magnetic metals Cr, Fe and Co too low in energy beside many of their compounds, so one that has been made can seem unstable, most of all where that element is among its competing phases.", "r²SCAN can give a metal moments that are too large, or that the real one lacks, and can choose the wrong order."], "caution": "The crystal's structure or ground state is in some doubt; see the notes after the results.", "structure": {"cell": {"a": 8.357, "b": 2.536, "c": 6.903, "beta": 114.43}, "sites": [["Fe", "2a", 0, 0, 0], ["Ni", "4i", 0.3327, 0, 0.1618], ["Ni", "4i", 0.3324, 0, 0.6698], ["Zn", "2c", 0, 0, 0.5]], "relaxed_in": "r²SCAN", "starting_structure": "a calculated one from the Alexandria database"}, "values": {"filled_shells": {"Fe 3d": {"electrons_per_atom": 6.6, "centre_eV": -3.3, "lower_mark_eV": -5.1, "upper_mark_eV": -1.0}, "Ni 3d": {"electrons_per_atom": 8.9, "centre_eV": -2.01, "lower_mark_eV": -3.8, "upper_mark_eV": -0.6}, "Zn 3d": {"electrons_per_atom": 10.0, "centre_eV": -7.49, "lower_mark_eV": -7.9, "upper_mark_eV": -6.7}}, "states_at_the_fermi_level_per_eV_per_atom": 0.89, "mean_states_per_eV_per_atom_in_ranges_from_the_fermi_level": {"−1.5 to 0 eV": 1.69, "−0.3 to 0 eV": 1.05, "0 to 0.3 eV": 0.73, "0 to 1.5 eV": 0.61}, "shares_at_the_fermi_level_percent": {"Ni 3d": 74, "Fe 3d": 11, "the rest": 14}, "states_at_the_fermi_level_per_eV_per_atom_of_its_element": {"Fe 3d": 0.58, "Ni 3d": 0.99, "Zn 3d": 0.022}}, "ground_state": {"method": "r²SCAN", "program": "our DFT code", "energy_above_hull_meV_per_atom": 96, "magnetic_order": "ferromagnetic", "kind_of_order_is_decided_in_this_method": false}, "notes_on_the_results": {"notes": ["Within 1.5 eV of the Fermi level the density of states, per eV and atom and averaged over about 0.1 eV, is highest (2.42) at −0.95 eV. Within 1.5 eV of the Fermi level it is lowest (0.54) at +0.90 eV.", "The remaining notes are on the crystal's structure and ground state.", "The magnetic order is undecided, since the lowest states are too close to rank with confidence."]}, "run_times": {"this_property": ["Our DFT code, r²SCAN single point with density of states (6 atoms, 15×15×15 k-mesh, 28×28×28 k-mesh for the density of states, spin-polarised): 6.3 min on 16 vCPUs (Intel Xeon)."]}}